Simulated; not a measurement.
{"formula": "VO", "space_group": "Pmmn", "property": "lattice thermal conductivity", "of": {"temperature_K": 300}, "method": {"name": "the phonons' Boltzmann equation with three-phonon, four-phonon and isotope scattering but none by spins, and wave-like tunnelling between branches, on forces from r²SCAN+U", "program": "The DFT code, phono3py 4.13 and FourPhonon 1.3, with our own scripts for the force constants", "known_error": "In our test of r²SCAN near 300 K on 44 crystals that are bonded in three dimensions, it lay typically 13% above single crystals' measured values and 50% above polycrystals', and one in ten was off by a factor of 2. None of those was a metal or a magnet, or held hydrogen."}, "notes": ["The conductivity is a mean over directions, for the perfect lattice as it is at 0 K, whether or not that survives to this temperature.", "The force constants were fitted to the forces in 48 randomly displaced supercells, with Born charges found by perturbation theory with PBEsol+U, on the crystal as relaxed in that, with a U of 2.4 eV on V.", "The forces are those of the antiferromagnetic state that was calculated, at 0 K. Heat that the spins carry is left out, and so is their scattering of phonons. That scattering would lower the lattice's part, above all where the spins are disordered. In our test at 300 K, MnF₂, MnO and MnTe, and NiO and Fe₂O₃ with a U, came out at 0.7 to 1.4 times their measured conductivities, but Cr₂O₃ at 3.4 times.", "The strongest bonds set the cubic forces' share, which says little of a loosely held atom.", "The carriers' medians are weighted by the heat that each mode carries, and that of the free path needn't be the product of the other two. These medians follow whichever modes still carry the heat, so more scattering can raise them.", "Branches are counted from the lowest at each wavevector.", "The phonons' mesh has 3,757 wavevectors, and a listed mode's share of the heat is that of all its equivalent wavevectors together. The modes nearest Γ also stand for the longer waves that the mesh misses, so their shares, and those of the lowest frequencies, depend on the mesh.", "The grains' walls are taken to scatter every phonon. The values by axis within one grain have the bulk crystal's tunnelling.", "The heat capacity and the diffusivity too are the vibrations' alone.", "Wavevectors q are in the reciprocal axes of the conventional cell.", "The remaining notes are on the crystal's structure and ground state.", "A non-collinear magnetic order, of which none was calculated, may be lower.", "In our tests on oxides, the gap in r²SCAN with a U missed measured ones by 0.5 eV on average, and was about as often too wide as too narrow.", "r²SCAN+U can choose the wrong magnetic order, or give one to a crystal that really has none."], "caution": "The crystal's structure or ground state is in some doubt; see the notes after the results.", "structure": {"origin_choice": 2, "cell": {"a": 3.149, "b": 4.299, "c": 2.958}, "sites": [["V", "2a", 0.25, 0.25, 0.2146], ["O", "2b", 0.25, 0.75, 0.2818]], "relaxed_in": "r²SCAN+U (U = 1 eV on V)", "starting_structure": "a calculated one from the Materials Project"}, "values": {"conductivity_W_per_m_K": 64, "conductivity_by_axis_W_per_m_K": {"a": 74, "b": 62, "c": 56}, "isotopically_pure_conductivity_W_per_m_K": 64, "conductivity_in_100_nm_grains_W_per_m_K": 33, "conductivity_by_axis_within_one_100_nm_grain_W_per_m_K": {"a": 39, "b": 32, "c": 27}, "frequency_below_which_heat_is_carried_in_100_nm_grains_cm-1": {"50%": 170, "90%": 277}, "percent_of_heat_by_the_lowest_three_branches_in_100_nm_grains": 78, "lattice_thermal_diffusivity_mm2_per_s": 20, "isochoric_heat_capacity_MJ_per_m3_K": 3.26, "heat_carriers": {"median_free_path_nm": 76, "median_speed_km_per_s": 3.6, "median_lifetime_ps": 17, "percent_of_heat_capacity_that_carries_half_the_heat": 3.3}, "frequency_below_which_heat_is_carried_cm-1": {"50%": 135, "90%": 237}, "percent_of_heat_by_frequency_cm-1": {"0 to 50": 16, "50 to 100": 17, "100 to 150": 24, "150 to 200": 24, "200 to 250": 11, "250 to 300": 5, "over 300": 3}, "percent_of_heat_by_branch": {"1": 48, "2": 24, "3": 16, "4": 4, "5": 5, "6": 2, "7 to 12": 2}, "modes_that_carry_the_most_heat": [{"branch": 2, "at": "q = (1/17, 0, 1/17)", "equivalent_wavevectors": 4, "frequency_cm-1": 33, "speed_km_per_s": 3.7, "lifetime_ps": 540, "percent_of_heat": 2.1}, {"branch": 1, "at": "q = (1/17, 1/13, 1/17)", "equivalent_wavevectors": 8, "frequency_cm-1": 39, "speed_km_per_s": 3.6, "lifetime_ps": 290, "percent_of_heat": 1.9}, {"branch": 1, "at": "q = (1/17, 0, 1/17)", "equivalent_wavevectors": 4, "frequency_cm-1": 31, "speed_km_per_s": 3.5, "lifetime_ps": 530, "percent_of_heat": 1.8}, {"branch": 1, "at": "q = (0, 0, 1/17)", "equivalent_wavevectors": 2, "frequency_cm-1": 22, "speed_km_per_s": 3.3, "lifetime_ps": 900, "percent_of_heat": 1.8}, {"branch": 1, "at": "q = (1/17, 0, 0)", "equivalent_wavevectors": 2, "frequency_cm-1": 22, "speed_km_per_s": 3.5, "lifetime_ps": 740, "percent_of_heat": 1.5}, {"branch": 2, "at": "q = (0, 1/13, 0)", "equivalent_wavevectors": 2, "frequency_cm-1": 21, "speed_km_per_s": 3.5, "lifetime_ps": 770, "percent_of_heat": 1.5}, {"branch": 1, "at": "q = (0, 1/13, 0)", "equivalent_wavevectors": 2, "frequency_cm-1": 20, "speed_km_per_s": 3.4, "lifetime_ps": 770, "percent_of_heat": 1.4}, {"branch": 3, "at": "q = (1/17, 1/13, 0)", "equivalent_wavevectors": 4, "frequency_cm-1": 62, "speed_km_per_s": 7.1, "lifetime_ps": 93, "percent_of_heat": 1.3}], "heat_capacity_weighted_anharmonic_linewidth_percent_of_frequency": 0.53, "cubic_forces_at_classical_thermal_displacements_percent_of_harmonic": 16, "four_phonon_percent_of_heat_carrying_phonons_scattering": 6, "tunnelling_percent_of_conductivity": 0}, "ground_state": {"method": "r²SCAN+U", "program": "dft", "energy_above_hull_meV_per_atom": 0, "magnetic_order": "antiferromagnetic"}, "notes_on_the_results": {"notes": ["The conductivity would be 8% higher without four-phonon scattering, and 3% lower in the relaxation-time approximation.", "Our own correction for the longest sound waves, which phono3py's mesh samples poorly, gives 6% of the conductivity.", "By the fitted force constants, the lowest optical mode at Γ is 197 cm⁻¹, moving the atoms mostly along a, with 82% of its kinetic energy on V and 18% on O; and the lowest mode of the waves that double the cell, at q = (0, 1/2, 0), is 137 cm⁻¹, moving the atoms mostly along a, with 76% of its kinetic energy on V and 24% on O.", "A separate calculation of its harmonic spectrum, by frozen waves, found no imaginary mode at its own wavevectors.", "The remaining notes are on the crystal's structure and ground state.", "The crystal's relaxation began in space group C2/m with 4 atoms in the primitive cell, and ended within 0.03 Å of the higher symmetry of space group Pmmn.", "The lowest calculated mixture of competing phases rests on the fitted energy of V, with which that metal's compounds are usually off by 0.1 eV for each of its atoms, and seldom by over 0.3. Alloys and other metal-rich compounds of V are left out in r²SCAN+U, and one of them might lower the mixture."]}, "run_times": {"this_property": ["Drawing of randomly displaced supercells: 2 s on 4 vCPUs (AMD EPYC).", "r²SCAN+U single point, 48 runs (spin-polarised): from 12 s (48 atoms, 2×2×2 k-mesh) to 54 s (80 atoms, 12 k-points) on 16 vCPUs (AMD EPYC), summing to 20 min.", "r²SCAN+U single point, 4 runs (spin-polarised): from 23 s (48 atoms, 4 k-points) to 37 s (64 atoms, 3 k-points) on 4 vCPUs (AMD EPYC), summing to 2.0 min.", "PBEsol+U single point, 3 runs (spin-polarised): from 9 s (16 atoms, 60 k-points) to 18 s (16 atoms, 288 k-points) on 4 vCPUs (AMD EPYC), summing to 36 s.", "PBEsol+U relaxation (16 atoms, 60 k-points, spin-polarised, 8 steps): 18 s on 4 vCPUs (AMD EPYC).", "PBEsol+U single point with band energies, 3 runs (8 atoms, 490 k-points, spin-polarised): from 7 s (bands at 7 k-points) to 24 s (bands at 151 k-points) on 4 vCPUs (AMD EPYC), summing to 39 s.", "PBEsol+U DFPT permittivity and Born charges with their ground state (8 atoms, 200 k-points, 800-point k-mesh for the field's response in a reduced basis, 1,120-point k-mesh for the sum of the electric susceptibility, spin-polarised): 94 s on 16 vCPUs (AMD EPYC).", "phono3py and FourPhonon, phonon Boltzmann transport with three-phonon scattering and randomly sampled four-phonon processes, after a fit of force constants to given forces (4 atoms, 3,757 three-phonon q-points): 5.3 min on 16 vCPUs (AMD EPYC).", "Together these used 7.3 vCPU-hours."]}}